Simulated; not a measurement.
{"formula": "RbTbGeBr6", "space_group": "P312", "property": "refractive index and optical absorption", "method": {"name": "r²SCAN+rVV10 by independent particles, moved to HSE06's gap, without excitons, local fields, phonons or spin–orbit coupling", "program": "our DFT code", "known_error": "We have no test with 4f electrons held in the core, and in our tests on 54 other crystals with direct gaps over 1.2 eV, it missed the refractive index measured below the gap by 3% on average."}, "notes": ["The 4f electrons of Tb are held in the core, so every transition from or to them is missing, and the real crystal can absorb light below these onsets.", "The onsets rest on HSE06's gap, which is too narrow in such halides, and leave out excitons, which lower a real edge and so take back part of that error. In our tests on five, that gap lay from 1.5 eV under the measured edge of absorption to 0.3 above it.", "Coordinates of k are in the reciprocal axes of the conventional cell.", "The remaining notes are on the crystal's structure and ground state.", "Tb is calculated as trivalent, with its 4f electrons held in the core, so their moment and levels are left out. Its PAW file is pslibrary's, regenerated with an added f projector that was set by agreement with VASP.", "The gap in r²SCAN+rVV10 is usually too narrow, but the 4f levels that are left out, above all Pr's and Tb's, can really lie inside a wide gap, and make the real one narrower still."], "structure": {"cell": {"a": 7.273, "c": 7.153}, "sites": [["Rb", "1a", 0, 0, 0], ["Tb", "1d", "1/3", "2/3", 0.5], ["Ge", "1f", "2/3", "1/3", 0.5], ["Br", "6l", -0.0006, 0.376, 0.2732]], "relaxed_in": "r²SCAN+rVV10", "starting_structure": "a calculated one from the Alexandria database"}, "values": {"refractive_index_at_long_wavelengths": 1.92, "electronic_permittivity": 3.68, "refractive_index_at_589_nm": 1.99, "refractive_index_at_589_nm_by_polarisation": {"across c": 2.01, "along c": 1.95}, "birefringence_at_long_wavelengths": 0.043, "birefringence_at_589_nm": 0.057, "abbe_number": 18, "onset_of_direct_absorption_at_1_per_μm_eV": 4.34, "onset_above_band_gap_eV": 0.0, "onset_of_direct_absorption_at_10_per_μm_eV": 4.42, "direct_absorption_at_589_nm_per_μm": 0, "efficiency_of_an_ideal_solar_cell_0.5_μm_thick_by_direct_absorption_percent": 0.0}, "ground_state": {"method": "r²SCAN+rVV10", "program": "our DFT code", "energy_above_hull_meV_per_atom": 32, "magnetic_order_without_4f_moments": "none"}, "notes_on_the_results": {"notes": ["Every transition is moved up by 0.59 eV, which makes the least direct gap 4.34 eV, as in HSE06. That is also its band gap, to within 0.02 eV.", "The transition across r²SCAN+rVV10's least direct gap, at a point near k = (0.67, −0.33, 0.25), is allowed: its Kane energy 2|p|²/m is 2.10 eV, as a mean over polarisations (3.1 across c and 0.00 along c).", "Some polarisation reaches 1 per μm at 4.34 eV, and at 4.51 eV all of them do, a spread of 0.18 eV. By axis, it is first reached at 4.34 eV across c and 4.51 eV along c.", "Up to 11 eV, the mean ε₂, smoothed by 0.1 eV, has peaks of 6.6 at 4.7 eV, 6.0 at 6.6 eV, 4.1 at 8.1 eV and 3.0 at 9.2 eV."]}, "run_times": {"this_property": ["Our DFT code, HSE06 single point with band energies (9 atoms, 3×3×3 k-mesh, bands at 6 k-points): 75 s on 16 vCPUs (Intel Xeon).", "Our DFT code, r²SCAN+rVV10 single point with independent-particle optics (9 atoms, 4×4×4 k-mesh, 99 bands, k·p interpolation between the k-points): 39 s on 4 vCPUs (Intel Xeon).", "Our DFT code, r²SCAN+rVV10 single point with independent-particle optics (9 atoms, 4×4×4 k-mesh, 1 k-point for the optics, 32 empty bands): 25 s on 4 vCPUs (Intel Xeon).", "Together these used 24 vCPU-minutes."]}}